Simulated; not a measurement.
{"formula": "YSbSe3", "space_group": "P2_1/m", "property": "point defect", "of": {"defect": "Y on Sb's site"}, "method": {"name": "DD-RSH-CAM supercell at one k-point, with the atoms held where r²SCAN+rVV10 left them after a search in PBEsol, and corrected for its size", "program": "VASP 6.6.1, with our DFT code for the band gap and the permittivities, and pydefect 0.10.1 for the correction"}, "notes": ["Charges from +2 to −2 were calculated, in a supercell of 50 atoms whose images lie 10.9 Å apart. There, at one mean-value k-point, away from Γ, VASP relaxed 17 defect structures with PBEsol, and then, with r²SCAN+rVV10, the best at each charge that the defect held. A relaxation stops, often at its first step in the second functional, once it is predicted to gain under 4 meV more in the first or 8 meV in the second, and that gain is counted. One that runs out of steps may have up to 50 meV left. The size correction (after Kumagai and Oba) uses a static permittivity of 8 to 28 by axis.", "An electron that might trap itself beside it wasn't sought. Only the nearest neighbours are listed, so longer bonds may be left out.", "The remaining notes are on the crystal's structure and ground state.", "Without spin–orbit coupling, a narrow gap in r²SCAN+rVV10 of a compound of Sb, Te, Hg or Tl can be too wide as well as too narrow."], "values": {"host_band_gap_eV": 1.46, "stable_charges": [0], "transition_levels": []}, "structure": {"cell": {"a": 7.237, "b": 4.044, "c": 9.69, "beta": 90.37}, "sites": [["Y", "2e", 0.0745, 0.25, 0.1839], ["Sb", "2e", 0.4128, 0.25, 0.7979], ["Se", "2e", 0.1, 0.25, 0.6569], ["Se", "2e", 0.4211, 0.25, 0.3424], ["Se", "2e", 0.7718, 0.25, 0.9921]], "relaxed_in": "r²SCAN+rVV10", "starting_structure": "a calculated one from the Alexandria database"}, "ground_state": {"method": "r²SCAN+rVV10", "program": "our DFT code", "energy_above_hull_meV_per_atom": 30, "magnetic_order": "none"}, "notes_on_the_results": {"notes": ["VASP then ran DD-RSH-CAM on one of the defect's structures and on the perfect cell, with the atoms held. Those are the states that were stable in r²SCAN or might become so, and the hybrid hasn't tested any other charge. The valence-band top is the perfect cell's highest level, moved by r²SCAN's step from its k-point to the true top, and the gap of 1.5 eV is DD-RSH-CAM's by our DFT code. These values leave out spin–orbit coupling, which narrows the ground state's gap by 0.05 eV. DD-RSH-CAM's share of exact exchange falls from 100% at short range to 12% at long range, which is the inverse of the crystal's electronic permittivity, and is half way between at 0.4 Å.", "The defect is neutral at every Fermi level, with no level found in the gap. No positive state was found to be stable in the gap. No negative state was found to be stable in the gap.", "Counting from the valence-band top, the study from r²SCAN+rVV10's energies, in HSE06's gap of 1.3 eV, has no level in the gap.", "At a charge of 0, it has 6 Se at 2.76 to 2.99 Å, where Sb had 6 Se at 2.64 to 3.20 Å."], "on_the_method": {"known_error": "This sort of defect wasn't checked systematically, but donors' levels deeper than 0.1 eV were 0.4 eV from measured ones on average, and anion vacancies' 0.2 eV."}}, "run_times": {"this_property": ["Our DFT code, r²SCAN DFPT permittivity and Born charges with their ground state (10 atoms, 96 k-points, further k-points of its own for the field's response): 2.0 min on 4 vCPUs (Intel Xeon 6975P-C).", "Our DFT code, RPA@r²SCAN dielectric matrix at one q-point with its ground state (10 atoms, 2 k-points, 1,183 empty bands, 150 eV screening cutoff): 18 s on 16 vCPUs (AMD EPYC).", "Our DFT code, DD-RSH-CAM single point (10 atoms, 72 k-points): 4.8 min on 16 vCPUs (AMD EPYC).", "Our DFT code, DD-RSH-CAM's screened stand-in single point with band energies (10 atoms, 72 k-points, bands at 3 k-points): 5.9 min on 16 vCPUs (Intel Xeon).", "Our DFT code, r²SCAN single point, 2 runs (10 atoms): 13 s (36 k-points) and 20 s (140 k-points) on 4 vCPUs (AMD EPYC).", "Our DFT code, r²SCAN single point with band energies (10 atoms, 36 k-points, bands at 86 k-points): 12 s on 16 vCPUs (AMD EPYC).", "Our DFT code, r²SCAN single point with band energies, 2 runs (10 atoms, 36 k-points): 12 s (bands at 22 k-points) and 22 s (bands at 29 k-points) on 4 vCPUs (AMD EPYC).", "Our DFT code, HSE06 single point with band energies (10 atoms, 72 k-points, bands at 3 k-points): 4.0 min on 16 vCPUs (Intel Xeon).", "Our DFT code, r²SCAN single point with band energies (10 atoms, 72 k-points, bands at 4 k-points): 11 s on 4 vCPUs (Intel Xeon 6975P-C).", "Our DFT code, r²SCAN DFPT Γ-point phonons, permittivity and Born charges with their ground state (10 atoms, 96 k-points, further k-points of its own for the field's response): 68 s on 16 vCPUs (AMD EPYC).", "pydefect, finite-size charge corrections, 15 runs: 2 to 7 s each on 4 vCPUs, summing to 37 s.", "Its runs, timed or not, include those on the perfect crystal, and the semilocal search for the defect's structures."]}}